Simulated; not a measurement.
{"formula": "B2SO6", "space_group": "Ibam", "property": "relaxed structure and formation energy", "method": {"name": "r²SCAN", "program": "dft", "known_error": "On oxides and halides in our tests, it missed measured formation enthalpies by 0.07 eV per atom and volumes by 1% on average. Its competing phases and elements may have used any of our builds. Put on one zero, their energies agreed within 0.13 meV per atom in nine of ten, but about one magnetic run in fifty ended in another state."}, "notes": ["A learned potential took the relaxation's first steps, and DFT finished it. No distortion of lower symmetry was looked for, except any that an order of spins or orbitals brings, so the crystal may be unstable against one.", "The hull is built from a list of measured and predicted phases of these elements, in the same method. Most of those were relaxed by a learned potential and then loosely by DFT, which in a few left the potential's cell as it was.", "A label such as O1 counts that element's sites, in the structure's order.", "Our list of phases has no other structure of this formula, so none was compared.", "The gap in r²SCAN is typically 20 to 30% too narrow, by our tests."], "structure": {"cell": {"a": 4.415, "b": 9.622, "c": 8.169}, "sites": [["B", "8j", 0.1111, 0.1844, 0], ["S", "4a", 0, 0, 0.25], ["O", "8j", 0.1998, 0.7979, 0], ["O", "16k", 0.2054, 0.0861, 0.1488]], "relaxed_in": "r²SCAN", "before_relaxation": {"source": "a calculated one from the Alexandria database", "space_group": "Ibam", "cell": {"a": 4.509, "b": 9.761, "c": 8.238}, "sites": [["B", "8j", 0.1149, 0.1849, 0], ["S", "4a", 0, 0, 0.25], ["O", "8j", 0.1896, 0.7938, 0], ["O", "16k", 0.203, 0.0854, 0.149]]}}, "values": {"formation_energy_eV_per_atom": -1.924, "energy_above_hull_meV_per_atom": 34, "cohesive_energy_eV_per_atom": 5.52, "band_gap_eV": 7.41, "gap_is_direct": true, "least_direct_gap_eV": 7.41, "density_g_per_cm3": 2.86, "volume_Å3_per_atom": 9.64, "magnetic_order": "none", "dimensions_of_bonding": 3, "is_polar": false, "nearest_neighbours_Å": {"B–O": 1.37, "S–O": 1.48}, "neighbours": {"B": "4 O (1 at 1.37, 1 at 1.38 and 2 at 1.60 Å, the nearest two 120° apart)", "S": "4 O at 1.48 Å", "O1": "2 B at 1.37 and 1.38 Å (134° apart)", "O2": "1 S at 1.48 Å and 1 B at 1.60 Å (S–O–B 127°)"}, "lowest_mixture_of_other_formulas": [{"formula": "B2S2O9", "space_group": "C2", "share_of_atoms": 0.722, "formation_energy_eV_per_atom": -1.733, "structure_is_from": "the Materials Project"}, {"formula": "B2O3", "space_group": "P3_121", "share_of_atoms": 0.278, "formation_energy_eV_per_atom": -2.544, "structure_is_from": "the Materials Project"}], "energy_above_that_mixture_meV_per_atom": 34}, "notes_on_the_results": {"notes": ["Through its 4 O, B shares corners with 2 B (B–O–B 134°) and 2 S. Through its 4 O, S shares corners with 4 B.", "The formation energy is relative to α-rhombohedral B, orthorhombic S₈ and O₂ molecules.", "The relaxed crystal is itself among the listed phases, one from Alexandria.", "No moments survive from a start with parallel spins.", "The band gap is direct, at Γ."]}, "run_times": {"relaxation_and_ground_state": ["The learned potential PET-MAD, first guess at the structure, which DFT may not use (18 atoms): 11 s on 4 vCPUs (AMD EPYC).", "r²SCAN single point, 2 runs (18 atoms): 10 s (72 k-points, spin-polarised) and 15 s (288 k-points) on 4 vCPUs (AMD EPYC).", "r²SCAN relaxation (18 atoms, 72 k-points, 6 steps): 14 s on 4 vCPUs (AMD EPYC).", "r²SCAN single point with band energies (18 atoms, 72 k-points, bands at 100 k-points): 5 s on 16 vCPUs (AMD EPYC).", "r²SCAN single point with band energies (18 atoms, 72 k-points, bands at 4 k-points): 7 s on 4 vCPUs (AMD EPYC).", "Together these used 5.1 vCPU-minutes."]}}